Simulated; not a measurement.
{"formula": "BeIBr", "space_group": "Ima2", "property": "Bader charges", "method": {"name": "r²SCAN+rVV10, with Bader's analysis of the density", "program": "our DFT code", "known_error": "In our tests on over 100 crystals, our DFT code's and VASP's mean charges of an element differed by 0.01 e in the median, and by about 0.3 e at most, in perchlorates, where our DFT code's match a calculation with all the electrons."}, "notes": ["A Bader charge is not an oxidation state: in a salt it's usually smaller, and in an alloy it also counts how the atoms share the space.", "Our own script averages the atoms' charges, and gives any maximum of the density on a bond between two like atoms of a non-metal or metalloid to those atoms.", "The values leave out spin–orbit coupling.", "The remaining notes are on the crystal's structure and ground state.", "The gap of a halide in r²SCAN+rVV10 is typically 25 to 35% too narrow, by our tests.", "With spin–orbit coupling a gap in r²SCAN+rVV10 is usually too narrow, so it needn't be nearer the real one than the gap without."], "values": {"mean_charges_e": {"Be": 1.66, "I": -0.79, "Br": -0.86}, "mean_basin_volumes_Å3": {"Be": 2.3, "I": 49.5, "Br": 40.5}}, "structure": {"cell": {"a": 5.705, "b": 11.226, "c": 5.799}, "sites": [["Be", "4a", 0, 0, 0], ["I", "4b", 0.25, 0.1246, 0.2348], ["Br", "4b", 0.25, 0.6028, 0.2932]], "relaxed_in": "r²SCAN+rVV10", "starting_structure": "a calculated one from the Open Quantum Materials Database"}, "ground_state": {"method": "r²SCAN+rVV10", "program": "our DFT code", "energy_above_hull_meV_per_atom": 17, "magnetic_order": "none"}, "run_times": {"this_property": ["Our DFT code, r²SCAN+rVV10 single point with Bader charges (6 atoms, 200 k-points): 36 s on 4 vCPUs (Intel Xeon)."]}}